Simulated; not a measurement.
{"fragment": "Ru(cyclo[CH2CHCHCHCHCH])", "formula": "RuC6H7", "face": "Ru(0001)", "about": "Part of a network of reactions for the thermal atomic layer deposition of Ru on itself. The slab was cut from the crystal at rev-vdW-DF2's lattice (a = 2.711, c = 4.276 Å), and is 6.4 Å thick, with its lowest 50% of atoms held. In rev-vdW-DF2's tests of this slab with Cl, CO and an adatom, a finer k-mesh than the energies' moved an energy of adsorption by up to 0.01 eV (0.5%), a wider cell (where the site was the same) by 0.01 eV (0.6%), and more held layers by 0.07 eV (3.3%), where the percentages are of those energies' mean size.", "method": "Plane-wave PAW DFT. rev-vdW-DF2 made the structures and vibrations, from starts that learned potentials proposed, and r²SCAN+rVV10, optB88-vdW and RPBE are single points on those structures. optB88-vdW is close kin to rev-vdW-DF2, so their agreement shows little, and RPBE has no dispersion, so it binds large fragments too weakly. A star marks what is adsorbed. Each fragment is alone in its cell on a clean face, where a film that grows is crowded and rough. Energies are electronic, with no zero-point energy unless they say so. The slab is Ru64, with its lowest 32 atoms held, in a cell of 1.02 nm² by 25 Å, with a dipole correction. Its k-mesh is 2×2 shifted for structures and 3×3 shifted for energies, which are extrapolated from a Gaussian smearing of 0.2 eV. Each energy had a search for lower electronic states. rev-vdW-DF2's also tested for a magnet, and the other methods have spin only where it found one. Free molecules and solids were relaxed in rev-vdW-DF2 too, in cells and meshes of their own, and each method has one cutoff for them and the slab. Atoms count as bonded within 1.22 times the sum of their covalent radii plus 0.1 Å, and hollows of different stacking aren't told apart. Wavenumbers are with the slab held still, so by the reduced mass the stretch of a bond to one of its atoms is too low, by up to about half where that atom is much the lighter.", "search": "The learned potential PET-MAD relaxed 64 starts, which were made by docking it at random sites. It then tried 32 changes to the lowest. Another learned potential relaxed 96 more starts. DFT relaxed 4 of the proposed structures. Its state came from none of those searches' starts, but from a second search or a saddle's descent.", "known_errors": ["Against 9 binding energies of H, O and small molecules on Ru, Rh and Ir, derived from measurements, the mean absolute error was 0.33 eV (29% of the mean size) in rev-vdW-DF2, 0.49 (43%) in r²SCAN+rVV10, 0.33 (29%) in optB88-vdW and 0.29 (25%) in RPBE. In rev-vdW-DF2, all of them were too strong. RPBE's error is mostly that of NH₃ and two alkanes, which it binds too weakly or not at all. In rev-vdW-DF2, 7 differences between them of over 0.2 eV (0.61 on average) were 25% off, and 100% had the right sign. So rev-vdW-DF2 missed our pass mark (0.2 eV and 25%, with differences under 50% off and 85% right in sign). Trends between faces are barely tested. No measured case had a halogen, a precursor or a large ligand, or was on Mo or a compound.", "In all 26 whole reactions that were checked against tabulated enthalpies (of metal halides, carbonyls and RuO₄), all four methods put the way from the gaseous precursor to the film too far uphill, by a mean 1.6 to 1.9 eV a molecule (47% to 57% of the mean size). Their spread doesn't show this error, and how it's shared among the steps is unknown.", "A random 75 early fragments were searched again, about three times as hard and from another seed. In rev-vdW-DF2 that found a state over 0.1 eV lower (3% of a mean formation energy) in 6 of them, by at most 0.8 eV. The larger ones among them had had about 50 to 65 starts on PET-MAD, where later ones have 112."], "formation_energy_eV": {"reaction": "Ru(solid) + 6 CH4(g) → Ru(cyclo[CH2CHCHCHCHCH])* + 8.5 H2(g)", "rev-vdW-DF2": 5.75, "r²SCAN+rVV10": 6.3, "optB88-vdW": 5.76, "RPBE": 7.96, "range": "2.21 eV, 34% of their mean size (0.55 eV without RPBE)", "signs": "agree"}, "in_rev-vdW-DF2": {"bonded": "Ru to 3 Ru; C to 1 Ru (×2); C to 3 Ru", "bonds_to_the_slab_Å": {"Ru1–Ru(s)": [2.27, 2.47, 2.59], "C2–Ru(s)": [2.21], "C4–Ru(s)": [2.48, 2.51, 2.53], "C6–Ru(s)": [2.19]}, "own_bonds_Å": {"C2–C4": 1.45, "C4–C6": 1.45, "C6–C8": 1.53, "Ru1–C11": 2.16, "C8–C11": 1.52, "Ru1–C13": 2.27, "C2–C13": 1.47, "C11–C13": 1.42}, "bader_charge_e": -0.26, "bader_charges_e": {"Ru1": 0.13, "C2": -0.11, "C4": -0.16, "C6": -0.12, "C8": 0.06, "C11": -0.13, "C13": -0.1}, "work_function_eV": {"clean": 5.3, "with_it": 4.24}, "d_band_centre_of_the_bonded_atoms_when_clean_eV": -1.46, "largest_move_of_a_slab_atom_Å": 0.16, "wavenumbers_cm-1": "79 90 106 148 158 205 227 270 318 351 443 530 533 549 714 752 786 799 842 884 896 932 941 1036 1059 1097 1122 1161 1245 1269 1335 1352 1356 1396 1432 2614 2846 2906 2970 2992 3013 3043", "poses_and_their_eV_above_it_on_the_structures_mesh": [["Ru to 3 Ru; C to 1 Ru (×2); C to 3 Ru", 0.0], ["Ru to 3 Ru", 0.19]], "structure_Å": "Ru1 0.00 0.00 1.76; C2 -2.85 1.41 2.26; H3 -3.87 1.09 2.48; C4 -2.67 2.82 1.99; H5 -3.62 3.44 2.03; C6 -1.43 3.52 2.26; H7 -1.57 4.58 2.50; C8 -0.41 2.84 3.17; H9 -0.52 3.30 4.18; H10 0.62 3.09 2.85; C11 -0.58 1.35 3.34; H12 -0.03 0.92 4.20; C13 -1.79 0.69 2.97; H14 -2.09 -0.23 3.47; Ru(s) -1.37 -1.15 0.05; Ru(s) 1.58 -1.14 0.05; Ru(s) 0.16 1.42 0.00; Ru(s) -2.63 1.25 0.07; Ru(s) -3.98 3.65 0.02; Ru(s) -1.21 3.61 0.08"}, "run_times": ["a search for a fragment's poses with the learned potential PET-MAD (78 atoms): 232 s on 16 vCPUs (AMD EPYC).", "relaxations with a learned potential, and not DFT (78 atoms): 15 s on one shared H100.", "rev-vdW-DF2 relaxation of a slab, 5 runs (64 to 78 atoms): 29 to 641 s each on 16 vCPUs (AMD EPYC, Intel Xeon).", "rev-vdW-DF2 single point on a slab, with a search for lower electronic states, 3 runs (64 to 78 atoms): 18 to 381 s each on 16 vCPUs (AMD EPYC).", "r²SCAN+rVV10 single point on a slab, with a search for lower electronic states, 2 runs (64 to 78 atoms): 115 to 147 s each on 16 vCPUs (AMD EPYC).", "optB88-vdW single point on a slab, with a search for lower electronic states, 2 runs (64 to 78 atoms): 35 to 97 s each on 16 vCPUs (AMD EPYC, Intel Xeon).", "RPBE single point on a slab, with a search for lower electronic states, 2 runs (64 to 78 atoms): 31 to 133 s each on 16 vCPUs (AMD EPYC, Intel Xeon).", "rev-vdW-DF2 force constants of an adsorbate by finite differences in the DFT code, 3 runs (78 atoms): 358 to 462 s each on 16 vCPUs (AMD EPYC)."]}